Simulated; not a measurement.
{"formula": "Sr3Ti2O7", "space_group": "I4/mmm", "property": "point defect", "of": {"defect": "Al on Ti's site"}, "method": {"name": "r²SCAN supercell at one k-point, searched from several starting structures in PBEsol, relaxed in VASP, given its energies by single points in our DFT code, corrected for its size, and set against HSE06's band edges, with VASP's changes of energy in a larger supercell of 240 atoms", "program": "VASP 6.6.1 for the supercells' structures, with our DFT code for their energies, our DFT code for the band edges and the permittivity, and pydefect 0.10.1 for the correction", "known_error": "Twenty-four acceptors' levels were 0.26 eV from measured ones on average, and mostly too deep, and localised holes were up to 0.8 eV too deep; formation energies were 0.5 eV off for Schottky and Frenkel pairs, nearly all in halides, and a like calculation of neutral oxygen vacancies was 0.8 eV off; those tests had no larger supercell, with which 21 acceptors' error fell from 0.22 to 0.16 eV. All those tests but the oxygen vacancies' had VASP's energies for the supercells, and not our DFT code's. The cells weren't relaxed again in our DFT code, which would usually change the energies only slightly. A capture's relaxation and emission peak are more sensitive to that."}, "notes": ["Charges from +1 to −1 were calculated, in a supercell of 108 atoms whose images lie 11.7 Å apart. There, at one mean-value k-point, away from Γ, VASP relaxed 14 defect structures with PBEsol, and then, with r²SCAN, the best at each charge that the defect held. A relaxation stops, often at its first step in the second functional, once it is predicted to gain under 4 meV more in the first or 8 meV in the second, and that gain is counted. One that runs out of steps may have up to 50 meV left. The size correction (after Kumagai and Oba) uses a static permittivity of 28 to 183 by axis.", "The remaining notes are on the crystal's structure and ground state.", "The gap in r²SCAN is typically 20 to 30% too narrow, by our tests."], "structure": {"cell": {"a": 3.902, "c": 20.343}, "sites": [["Sr", "2a", 0, 0, 0], ["Sr", "4e", 0, 0, 0.1843], ["Ti", "4e", 0, 0, 0.4024], ["O", "2b", 0, 0, 0.5], ["O", "4e", 0, 0, 0.3064], ["O", "8g", 0, 0.5, 0.0961]], "relaxed_in": "r²SCAN", "starting_structure": "a measured one from the Crystallography Open Database"}, "values": {"host_band_gap_eV": 3.44, "stable_charges": [1, 0, -1], "transition_levels": [{"charges": "+1/0", "above_valence_band_eV": 0.64, "below_conduction_band_eV": 2.8}, {"charges": "0/-1", "above_valence_band_eV": 0.73, "below_conduction_band_eV": 2.71, "kind": "hole localised at the defect"}], "formation_energy_with_fermi_level_at_valence_band_top_eV": {"+1": 0.34, "0": 0.98, "-1": 1.71}, "formation_energy_with_fermi_level_in_mid_gap_eV": -0.01, "growth_for_these_energies": {"favours_the_defect": "most", "chemical_potentials_from_elements_at_0_K_eV": {"Al": -6.96, "Ti": -9.01}, "in_equilibrium_with": ["O₂ gas at 1000 K and 1 bar", "solid Sr₂TiO₄ from the Materials Project", "solid Sr₃Al₄O₉ (structure by analogy)"]}, "unpaired_electrons": {"+1": 0, "0": 1, "-1": 0}, "capture_of_a_carrier": {"charge_before": 0, "captures": "electron", "zero_phonon_line_eV": 2.71, "relaxation_energy_eV": 1.09, "mean_phonon_energy_meV": 59, "huang_rhys_factor": 18.3, "classical_barrier_to_nonradiative_capture_eV": 0.6, "emission_peak_if_radiative_eV": 1.62, "emission_width_at_300_K_eV": 0.66}}, "ground_state": {"method": "r²SCAN", "program": "our DFT code", "energy_above_hull_meV_per_atom": 0, "magnetic_order": "none"}, "notes_on_the_results": {"notes": ["Aligned by the mean electrostatic potential, HSE06's valence-band top lies 0.71 eV below r²SCAN's, and its conduction-band bottom 0.41 eV above r²SCAN's, whose gap is 2.33 eV with the supercell's settings. Unless it is said below, a deep level stays put while those edges move, so its depth changes by that edge's shift.", "The formation energies and levels are from single points in our DFT code with r²SCAN, at the same k-point, on the structures that VASP relaxed: the perfect cell's and the defect's at charges of +1, 0 and −1, and also as the trapped hole distorts it. The elements' energies are our DFT code's too, as the chemical potentials are. The structures, the spins, the orbitals that decide which states count, the changes in the larger supercell and the relaxation that follows a capture are VASP's. So are r²SCAN's own gap and band edges above, and the energy by which the perfect crystal traps a carrier, which therefore compares only roughly with the energies here.", "With r²SCAN, VASP also relaxed the states that are stable or nearly so in a larger supercell, of 240 atoms whose images lie 15.3 Å apart, and corrected them likewise. That changed their energies by +0.03 eV at +1, +0.01 eV at 0 with the hole trapped, +0.02 eV at 0 with the hole trapped in another way and −0.01 eV at −1. The results include those changes, while the structures, the relaxation that follows a capture and any other state's energy are the first cell's. Counting from the valence-band top, the first cell alone gave (+1/0) at 0.65 eV; (0/−1) at 0.75 eV.", "At the level (0/−1) the hole is localised on a single O (one with 1 Al, 4 Sr and 1 Ti neighbours). Its energy is taken from the orbital that it empties, in the distorted cell with that orbital filled, since r²SCAN would spread it out, and moves with the valence-band top from r²SCAN to HSE06.", "At a charge of −1, it has 6 O at 1.93 Å, where Ti had 6 O at 1.95 to 1.98 Å. At a charge of +1, it has 6 O at 1.80 to 1.95 Å, where Ti had 6 O at 1.95 to 1.98 Å, and one O atom has moved 1.0 Å off its site, and two O have formed a bond of 1.56 Å. At a charge of 0 the defect has the localised hole. 66% of its orbital is on one O, with 15% in all on two more O nearby. The first O's bond to Ti, of 1.94 Å, lengthens by 0.27 Å, its bond to Al, of 1.95 Å, shortens by 0.02 Å, and its 4 bonds to Sr, of 2.74 Å, lengthen by 0.04 Å.", "At a charge of 0 the defect can capture an electron from the conduction-band bottom, which frees 2.71 eV. The atoms then move, by 2.3 amu^½ Å in mass-weighted distance, and give 1.09 eV to phonons, so the emission peaks at 1.62 eV. Of that relaxation, 0.33 eV is the correction for the cell's size, mostly for the ions' polarisation beyond it. The motion and its forces are only those within the cell. By the forces that set off that motion, the phonons' mean energy is 59 meV, and so the Huang–Rhys factor is 18. That makes the band 0.60 eV wide at half its height in the cold, and 0.66 eV at 300 K. The two states' parabolas cross 0.60 eV up, which is the classical barrier to capture without light. Any error in HSE06's gap passes into these energies. Stiff modes rule the phonons' mean energy, so the Huang–Rhys factor is a lower bound. In our tests in GaN, this method's emission peaks were 0.15 to 0.9 eV too low.", "By this method a hole also traps itself in the perfect crystal, by 0.46 eV, so no more than the rest of its depth binds it to the defect.", "O₂ is taken as no richer than at 1000 K and 1 bar, and all else is at 0 K. With the Fermi level less than 1.73 eV below the conduction-band bottom its energy is below zero, so it would form until it had pushed the Fermi level back.", "By this method, the last hole at a charge of +1 is bound hardly more deeply, if at all, than one that traps itself in the perfect crystal, which gains 0.46 eV with its self-interaction avoided. So it may belong or pass to the host, and that charge may not be stable. The charge 0 is stable by only 0.05 eV, which is within this method's error, so it may not be stable at all. This Al has no valence electron left to give once the defect's charge is −1, so at +1 the further holes are on the host's atoms. Only the nearest neighbours are listed, so longer bonds may be left out. In such a compound of Ti, HSE06's gap may be too wide as well as too narrow, and the levels' depths err with it. The edges' error also passes into the formation energies of charged states, and of those with a shallow or localised carrier."]}, "run_times": {"this_property": ["Our DFT code, r²SCAN single point, 6 runs: from 7 s (12 atoms, 64 k-points) to 8.9 min (108 atoms, 1 k-point, spin-polarised) on 4 vCPUs, summing to 15 min.", "Our DFT code, HSE06 single point with band energies (12 atoms, 64 k-points, bands at 4 k-points): 12 min on 16 vCPUs (AMD EPYC).", "Our DFT code, r²SCAN single point with band energies, 2 runs (12 atoms, 144 k-points): 9 s (bands at 4 k-points) and 24 s (bands at 19 k-points) on 4 vCPUs.", "Our DFT code, r²SCAN DFPT Γ-point phonons, permittivity and Born charges with their ground state (12 atoms, 100 k-points, further k-points of its own for the field's response): 16 s on 16 vCPUs (AMD EPYC).", "pydefect, finite-size charge corrections, 24 runs: 2 to 7 s each on 4 vCPUs, summing to 86 s.", "Its runs, timed or not, include those on the perfect crystal, and any on an element, but not those behind its hull of competing phases."]}}